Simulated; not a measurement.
{"formula": "Mo4Cr3", "space_group": "I4/mmm", "property": "magnetic moments under pressure", "method": {"name": "r²SCAN, from cells of slightly less and more volume with the shape and atoms relaxed, at 0 K", "program": "dft", "known_error": "In our tests of r²SCAN on three strongly magnetic metals, the net moment's fall with pressure was within 12% of the measured one in two of them, but three times too small in YFe₂, and in 29 crystals whose d ln m/d ln V was 1 or more, another meta-GGA found no magnetic order in half, and typically differed by a factor of two in the rest."}, "notes": ["r²SCAN can give V, Cr or Mn moments that are too large, or that the real metal lacks, and may then make it far too soft. In one test, on ten metals in which a third or more of the atoms were of those elements and had at least 1 μB, three bulk moduli were 24 to 43% below the measured ones, and the rest within 18%.", "The remaining notes are on the crystal's structure and ground state.", "r²SCAN puts the magnetic metals Cr, Fe and Co too low in energy beside many of their compounds, so one that has been made can seem unstable, most of all where that element is among its competing phases.", "r²SCAN can give a metal moments that are too large, or that the real one lacks, and can choose the wrong order."], "structure": {"cell": {"a": 3.076, "c": 21.339}, "sites": [["Mo", "4e", 0, 0, 0.1438], ["Mo", "4e", 0, 0, 0.4288], ["Cr", "2a", 0, 0, 0], ["Cr", "4e", 0, 0, 0.285]], "relaxed_in": "r²SCAN", "starting_structure": "a calculated one from the Alexandria database"}, "values": {"log_moment_slope_with_log_volume": 3.53, "hydrostatic_bulk_modulus_GPa": 179}, "ground_state": {"method": "r²SCAN", "program": "dft", "energy_above_hull_meV_per_atom": 144, "magnetic_order": "antiferromagnetic"}, "notes_on_the_results": {"notes": ["With 2% less and more volume (steps of 0.02 in ln V), and the shape and atoms relaxed, in the same magnetic order, the pressure changes by +3.80 and −3.38 GPa, which is a bulk modulus of 179 GPa. Each 1% of volume changes a by 0.34% and c by 0.32%.", "The integral of the spin density's size, which is 1.31 μB per atom, changes by −7.06% when squeezed and by +7.07% when stretched, so d ln m/d ln V is 3.53."]}, "run_times": {"this_property": ["r²SCAN relaxation in a fixed cell, 5 runs (14 atoms, 512 k-points, spin-polarised): from 26 s (4 steps) to 42 s (3 steps) on 16 vCPUs, summing to 2.8 min."]}}